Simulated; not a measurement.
{"formula": "FeIn2TeSe3", "space_group": "P1", "property": "Bader charges", "method": {"name": "r²SCAN+rVV10, with Bader's analysis of the density", "program": "our DFT code", "known_error": "In our tests on over 100 crystals, our DFT code's and VASP's mean charges of an element differed by 0.01 e in the median, and by about 0.3 e at most, in perchlorates, where our DFT code's match a calculation with all the electrons."}, "notes": ["A Bader charge is not an oxidation state: in a salt it's usually smaller, and in an alloy it also counts how the atoms share the space.", "Our own script averages the atoms' charges, and gives any maximum of the density on a bond between two like atoms of a non-metal or metalloid to those atoms.", "The values leave out spin–orbit coupling.", "The remaining notes are on the crystal's structure and ground state.", "Without a U, the gap in r²SCAN+rVV10 of a compound with moments on an open d shell can be several times too narrow.", "r²SCAN+rVV10 can choose the wrong magnetic order, or give one to a crystal that really has none."], "structure": {"cell": {"a": 5.847, "b": 5.906, "c": 7.069, "alpha": 113.87, "beta": 113.42, "gamma": 90.78}, "sites": [["Fe", "1a", 0, 0, 0], ["In", "1a", 0.5098, 0.477, 0.9864], ["In", "1a", 0.7405, 0.2202, 0.4761], ["Te", "1a", 0.1338, 0.6439, 0.7159], ["Se", "1a", 0.3543, 0.3721, 0.2472], ["Se", "1a", 0.6225, 0.0757, 0.7346], ["Se", "1a", 0.9102, 0.8516, 0.2459]], "relaxed_in": "r²SCAN+rVV10", "starting_structure": "a calculated one from the Open Quantum Materials Database"}, "values": {"mean_charges_e": {"Fe": 0.9, "In": 1.03, "Te": -0.54, "Se": -0.8}, "mean_basin_volumes_Å3": {"Fe": 15.3, "In": 21.8, "Te": 40.0, "Se": 33.9}}, "ground_state": {"method": "r²SCAN+rVV10", "program": "our DFT code", "energy_above_hull_meV_per_atom": 36, "magnetic_order": "antiferromagnetic"}, "run_times": {"this_property": ["Our DFT code, r²SCAN+rVV10 single point with Bader charges (14 atoms, 120 k-points, spin-polarised): 83 s on 16 vCPUs (AMD EPYC)."]}}